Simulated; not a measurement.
{"formula": "MnPd9Al2", "space_group": "P4/mmm", "property": "magnetic moments under pressure", "method": {"name": "r²SCAN, from cells of slightly less and more volume with the shape and atoms relaxed, at 0 K", "program": "dft", "known_error": "In our tests of r²SCAN on three strongly magnetic metals, the net moment's fall with pressure was within 12% of the measured one in two of them, but three times too small in YFe₂, and in 29 crystals whose d ln m/d ln V was 1 or more, another meta-GGA found no magnetic order in half, and typically differed by a factor of two in the rest."}, "notes": ["The remaining notes are on the crystal's structure and ground state.", "r²SCAN can give a metal moments that are too large, or that the real one lacks, and can choose the wrong order."], "caution": "The crystal's structure or ground state is in some doubt; see the notes after the results.", "structure": {"cell": {"a": 3.897, "c": 11.545}, "sites": [["Mn", "1a", 0, 0, 0], ["Pd", "1c", 0.5, 0.5, 0], ["Pd", "2e", 0, 0.5, 0.5], ["Pd", "2h", 0.5, 0.5, 0.3343], ["Pd", "4i", 0, 0.5, 0.1699], ["Al", "2g", 0, 0, 0.3346]], "relaxed_in": "r²SCAN", "starting_structure": "a calculated one, made by putting other elements into a structure from the Materials Project or the Crystallography Open Database and relaxing it with the learned potential PET-OMat"}, "values": {"log_moment_slope_with_log_volume": 0.3, "hydrostatic_bulk_modulus_GPa": 174}, "ground_state": {"method": "r²SCAN", "program": "dft", "energy_above_hull_meV_per_atom": 34, "magnetic_order": "ferromagnetic", "kind_of_order_is_decided_in_this_method": false}, "notes_on_the_results": {"notes": ["With 2% less and more volume (steps of 0.02 in ln V), and the shape and atoms relaxed, in the same magnetic order, the pressure changes by +3.67 and −3.31 GPa, which is a bulk modulus of 174 GPa. Each 1% of volume changes a by 0.34% and c by 0.31%.", "The integral of the spin density's size, which is 0.42 μB per atom, changes by −0.62% when squeezed and by +0.60% when stretched, so d ln m/d ln V is 0.30. The net moment changes by −0.041 and +0.040 μB per formula unit.", "The remaining notes are on the crystal's structure and ground state.", "The magnetic order is undecided, since the lowest states are too close to rank with confidence."]}, "run_times": {"this_property": ["r²SCAN relaxation in a fixed cell, 5 runs (12 atoms, 486 k-points, spin-polarised): from 32 s (1 step) to 44 s (3 steps) on 16 vCPUs (Intel Xeon), summing to 3.0 min."]}}